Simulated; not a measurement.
{"formula": "BaBe2Si2O7", "space_group": "Pmn2_1", "property": "point defect", "of": {"defect": "interstitial O"}, "method": {"name": "r²SCAN supercell at one k-point, searched from several starting structures in PBEsol, relaxed in VASP, given its energies by single points in our DFT code, corrected for its size, and set against HSE06's band edges", "program": "VASP 6.6.1 for the supercells' structures, with our DFT code for their energies, our DFT code for the band edges and the permittivity, and pydefect 0.10.1 for the correction", "known_error": "This sort of defect wasn't checked systematically, but donors' levels deeper than 0.1 eV were 0.4 eV from measured ones on average, and anion vacancies' 0.6 eV; formation energies were 0.5 eV off for Schottky and Frenkel pairs, nearly all in halides, and a like calculation of neutral oxygen vacancies was 0.8 eV off. All those tests but the oxygen vacancies' had VASP's energies for the supercells, and not our DFT code's. The cells weren't relaxed again in our DFT code, which would usually change the energies only slightly. A capture's relaxation and emission peak are more sensitive to that."}, "notes": ["Charges from +2 to −2 were calculated, in a supercell of 96 atoms whose images lie 9.8 Å apart. There, at one mean-value k-point, away from Γ, VASP relaxed 16 defect structures with PBEsol, and then, with r²SCAN, the best at each charge that the defect held. A relaxation stops, often at its first step in the second functional, once it is predicted to gain under 4 meV more in the first or 8 meV in the second, and that gain is counted. One that runs out of steps may have up to 50 meV left. The size correction (after Kumagai and Oba) uses a static permittivity of 8.7 to 9.5 by axis.", "The remaining notes are on the crystal's structure and ground state.", "The gap in r²SCAN is typically 20 to 30% too narrow, by our tests."], "caution": "Some of these results are doubtful; see the notes after them.", "structure": {"cell": {"a": 11.648, "b": 4.918, "c": 4.675}, "sites": [["Ba", "2a", 0, 0.2027, 0], ["Be", "4b", 0.2491, 0.8308, 0.007], ["Si", "4b", 0.1285, 0.675, 0.5209], ["O", "2a", 0, 0.7751, 0.4093], ["O", "4b", 0.133, 0.7302, 0.8603], ["O", "4b", 0.1394, 0.3553, 0.4522], ["O", "4b", 0.2231, 0.8663, 0.3579]], "relaxed_in": "r²SCAN", "starting_structure": "a measured one from the Crystallography Open Database"}, "values": {"host_band_gap_eV": 7.64, "stable_charges": [2, 1, 0, -1, -2], "transition_levels": [{"charges": "+2/+1", "above_valence_band_eV": 0.42, "below_conduction_band_eV": 7.22}, {"charges": "+1/0", "above_valence_band_eV": 1.24, "below_conduction_band_eV": 6.4}, {"charges": "0/-1", "above_valence_band_eV": 3.48, "below_conduction_band_eV": 4.15}, {"charges": "-1/-2", "above_valence_band_eV": 3.5, "below_conduction_band_eV": 4.13}], "formation_energy_with_fermi_level_at_valence_band_top_eV": {"+2": 1.54, "+1": 1.96, "0": 3.2, "-1": 6.68, "-2": 10.19}, "formation_energy_with_fermi_level_in_mid_gap_eV": 2.55, "growth_for_these_energies": {"favours_the_defect": "most", "chemical_potentials_from_elements_at_0_K_eV": {"O": -1.1}, "in_equilibrium_with": ["O₂ gas at 1000 K and 1 bar"]}, "opposite_growth": {"chemical_potentials_from_elements_at_0_K_eV": {"O": -4.8}, "in_equilibrium_with": ["elemental Si", "solid BaBeSiO₄ from our own calculations", "solid BeO from the Materials Project"], "adds_to_formation_energy_eV": 3.7}, "unpaired_electrons": {"+2": 0, "+1": 1, "0": 0, "-1": 1, "-2": 0}, "capture_of_a_carrier": {"charge_before": -1, "captures": "electron", "zero_phonon_line_eV": 4.14, "relaxation_energy_eV": 2.55, "mean_phonon_energy_meV": 73, "huang_rhys_factor": 34.8, "classical_barrier_to_nonradiative_capture_eV": 0.24, "emission_peak_if_radiative_eV": 1.58, "emission_width_at_300_K_eV": 1.08}}, "ground_state": {"method": "r²SCAN", "program": "our DFT code", "energy_above_hull_meV_per_atom": 0, "magnetic_order": "none"}, "notes_on_the_results": {"notes": ["Aligned by the mean electrostatic potential, HSE06's valence-band top lies 0.85 eV below r²SCAN's, and its conduction-band bottom 0.18 eV above r²SCAN's, whose gap is 6.60 eV with the supercell's settings. Unless it is said below, a deep level stays put while those edges move, so its depth changes by that edge's shift.", "The formation energies and levels are from single points in our DFT code with r²SCAN, at the same k-point, on the structures that VASP relaxed: the perfect cell's and the defect's at charges of +2, +1, 0, −1 and −2. The elements' energies are our DFT code's too, as the chemical potentials are. The structures, the spins, the orbitals that decide which states count and the relaxation that follows a capture are VASP's. So are r²SCAN's own gap and band edges above, and the energy by which the perfect crystal traps a carrier, which therefore compares only roughly with the energies here.", "At a charge of −2, it has 2 Si at 1.77 Å and 1 Ba at 2.45 Å. At a charge of −1, with one unpaired electron and 88% of the atoms' spin on two O, it has 1 Si at 1.74 Å, 1 O at 2.00 Å and 2 Ba at 2.47 to 2.61 Å, and one O atom has moved 0.9 Å away from it. At a charge of 0, it has 1 O at 1.51 Å. At a charge of +1, with one unpaired electron and 71% of the atoms' spin on two O, it has 1 O at 1.40 Å. At a charge of +2, it has 2 O at 1.46 Å.", "From its element at 0 K, whatever else that would form, it costs 1.10 eV less.", "At a charge of −1 the defect can capture an electron from the conduction-band bottom, which frees 4.14 eV. The atoms then move, by 4.6 amu^½ Å in mass-weighted distance, and give 2.55 eV to phonons, so the emission peaks at 1.58 eV. Of that relaxation, 0.46 eV is the correction for the cell's size, mostly for the ions' polarisation beyond it. The motion and its forces are only those within the cell. By the forces that set off that motion, the phonons' mean energy is 73 meV, and so the Huang–Rhys factor is 35. That makes the band 1.02 eV wide at half its height in the cold, and 1.08 eV at 300 K. The two states' parabolas cross 0.24 eV up, which is the classical barrier to capture without light. Any error in HSE06's gap passes into these energies. Stiff modes rule the phonons' mean energy, so the Huang–Rhys factor is a lower bound. The electron is taken from its band's edge, though by this method it first traps itself in this crystal, by 0.62 eV, which would lower the zero-phonon line by as much. In our tests in GaN, this method's emission peaks were 0.15 to 0.9 eV too low.", "O₂ is taken as no richer than at 1000 K and 1 bar, and all else is at 0 K. With the Fermi level less than 2.54 eV below the conduction-band bottom its energy is below zero, so it would form until it had pushed the Fermi level back.", "The level (+2/+1) lies inside r²SCAN's own valence band, and would leave the gap if it moved with that edge to HSE06's. By this method, the last hole at a charge of +2 is bound hardly more deeply, if at all, than one that traps itself in the perfect crystal, which gains 0.97 eV with its self-interaction avoided. So it may belong or pass to the host, and that charge may not be stable. The charge −1 is stable by only 0.01 eV, which is within this method's error, so it may not be stable at all. Each charge's spin was chosen at a k-point that splits degenerate levels, and in PBEsol unless another came close there, so a higher one may be the true one. Only its likeliest places were calculated, so a lower one may have been missed. Only the nearest neighbours are listed, so longer bonds may be left out. HSE06 often makes so wide a gap too narrow, by a few tenths of an eV or, in the widest, by over 2 eV, so levels may lie further from one edge or both than is given, and one just inside the true gap may be missed. The edges' error also passes into the formation energies of charged states, and of those with a shallow or localised carrier."]}, "run_times": {"this_property": ["Our DFT code, r²SCAN single point (24 atoms, 32 k-points): 13 s on 4 vCPUs (AMD EPYC).", "Our DFT code, HSE06 single point with band energies (24 atoms, 18 k-points, bands at 2 k-points): 61 s on 16 vCPUs (AMD EPYC).", "Our DFT code, r²SCAN single point with band energies (24 atoms, 72 k-points, bands at 4 k-points): 24 s on 4 vCPUs (AMD EPYC).", "Our DFT code, r²SCAN DFPT Γ-point phonons, permittivity and Born charges with their ground state (24 atoms, 32 k-points, further k-points of its own for the field's response): 42 s on 16 vCPUs (AMD EPYC).", "pydefect, finite-size charge corrections, 17 runs: 2 to 3 s each on 4 vCPUs, summing to 37 s.", "Our DFT code, r²SCAN single point, 6 runs (1 k-point): from 20 s (97 atoms) to 53 s (97 atoms, spin-polarised, charged cell) on 4 vCPUs (Intel Xeon), summing to 3.3 min.", "Its runs, timed or not, include those on the perfect crystal, and any on an element, but not those behind its hull of competing phases."]}}